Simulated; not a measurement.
{"compound": "Ga(C3H9As)I3", "formula": "C3H9AsGaI3", "g_per_mol": 570.5, "ligands_with_charges_guessed_from_their_bond_lengths": {"C3H9As": "C[As](C)C, bound by 1 As", "I": "[I-], bound by 1 I"}, "crystal": "The start is a measured structure (at 120 K, Cheng et al., 2007, doi:10.1021/ic700895r; COD 4339915). As it's used here, it's in P2_1/m and is made of molecules, with 2 C3H9AsGaI3 in a primitive cell.", "method": "Plane-wave PAW DFT in VASP 6.6.1, at 520 eV, without spin–orbit coupling. rev-vdW-DF2 relaxed the crystal, with its cell and in its starting symmetry unless a mode at Γ proved clearly unstable, and the free molecule. r²SCAN-D4, r²SCAN+rVV10 and, in all but the dearest crystals, PBE0-D4 are single points on those structures. The compound is taken to stay this crystal and to evaporate whole: melting, other crystal forms, the loss of a ligand and decomposition weren't calculated, so a value doesn't show that it can be sublimed. Each molecule is in a cube that keeps it over 9 Å from its images, with a dipole correction. The crystal's k-mesh is 2×2×2 for its energies, in a primitive cell of 7.2×8.0×11.2 Å. PBE0's exact exchange is cut off at 7 Å in both phases. No larger or smaller molecule was tried in the vapour. Every method shares rev-vdW-DF2's harmonic vibrations. The crystal has no thermal expansion or disorder, which overstates the entropy of sublimation and the pressure. The gas is ideal, with one conformer and any mirror image. Above its melting point the real pressure is the liquid's, which is lower. The vibrations come from finite differences, of 0.015 Å in the gas and 0.015 Å in the crystal, in a cell of 204 atoms at one k-point, with Phonopy and no dipole–dipole correction. Imaginary modes count as real, and none as under 8 cm⁻¹. By our own approximation, each group that can turn has a weak further spring, so that its entropy tends to a free rotor's and doesn't grow without limit.", "known_errors": ["In a check against measurements, rev-vdW-DF2 met our marks for enthalpies and temperatures, but missed our mark for changes between like compounds. They're mostly halides, carbonyls, cyclopentadienyls and β-diketonates, with no amide or alkoxide. Some vibrations, single points and gases' shapes were redone after its first scores.", "On 69 measured crystals the enthalpy's mean error was 13% in rev-vdW-DF2, 13% in r²SCAN-D4, 19% in r²SCAN+rVV10 and 11% in PBE0-D4, with biases of +8%, +3%, +17% and +3%. Part of that is the measurements', as two of one compound differ by 13% on average, in the 39 that have several. In rev-vdW-DF2 the change between 92 like pairs was off by 14 kJ/mol (81% of its mean size), with the right sign in 40 of the 53 changes of 10 kJ/mol or more.", "On 29, the kelvins at which a measured pressure is reached were off by 8%, 12%, 8% and 12%, in that order of methods, and the pressures by a mean 1.0, 1.6, 1.0 and 1.7 powers of ten. For the 16 metal-organics, hypothetical packings included, log10 of the calculated pressure over the measured one averaged +1.2, +1.9, +0.1 and +2.4, and 9 M(acac)3's entropies of sublimation were 12 to 20% too high, which r²SCAN+rVV10's high enthalpies offset.", "Hypothetical packings were off by 24% in 25 enthalpies and 15% in 6 temperatures, in rev-vdW-DF2. The worst temperature, ZrBr4's, was off by -44%.", "A second DFT program, our DFT code, repeated 44 early crystals' static energies on the same structures. It differed by a mean 1.5% in r²SCAN+rVV10, but was always lower in rev-vdW-DF2: by 4 to 7% for compounds with carbon, and by up to 18% for halides.", "In small crystals, 680 eV (six tested) or finer grids (five) moved the static energies by 0.6% at most. Another 3 Å on the least vacuum and the mesh's least repeat (eleven) moved them by up to 0.3%, or 2% in SbI3. A larger cell for the vibrations moved six crystals' entropies by up to 1.6%, and their lowest optical modes by up to 7%, but in 39 whose first cell had forces of over 0.04 eV/Å it moved the entropy by up to 6%, and in 17 of those a low mode by 10 to 58%. ", "For a random 30 early molecules of over 35 atoms, a longer search of the gas's shapes, from another seed, gained at most 0.6 kJ/mol (0.3% of the static energy). "], "spin": {"net_unpaired_electrons": "0", "about": "No other spin of the crystal's own molecule was calculated."}, "sublimation": [{"change": "Ga(C3H9As)I3, crystal → Ga(C3H9As)I3, gas", "static_energy_kJ_per_mol": {"rev-vdW-DF2": 113.2, "r²SCAN-D4": 99.8, "r²SCAN+rVV10": 110.4, "PBE0-D4": 125.2, "range": "25.4 kJ/mol, 23% of their mean size"}, "enthalpy_at_298_K_kJ_per_mol": {"rev-vdW-DF2": 109.1, "r²SCAN-D4": 95.7, "r²SCAN+rVV10": 106.3, "PBE0-D4": 121.1, "range": "25.4 kJ/mol, 24% of their mean size"}, "entropy_at_298_K_and_1_bar_J_per_mol_K": 210, "zero_point_change_kJ_per_mol": -1.6}], "vapour_pressure_over_the_crystal": {"°C": [25, 100, 150, 200], "log10_Pa": {"rev-vdW-DF2": [-3.2, 0.7, 2.4, 3.8], "r²SCAN-D4": [-0.8, 2.5, 4.1, 5.3], "r²SCAN+rVV10": [-2.7, 1.0, 2.8, 4.1], "PBE0-D4": [-5.3, -1.0, 0.9, 2.5], "range": [4.5, 3.5, 3.2, 2.8]}, "K_at_which_it_is_133_Pa_(1_Torr)": {"rev-vdW-DF2": 413, "r²SCAN-D4": 362, "r²SCAN+rVV10": 403, "PBE0-D4": 460, "range": "98 K, 24% of their mean size"}}, "parts_of_the_first_static_energy_kJ_per_mol": {"parting_the_rigid_molecules_in_rev-vdW-DF2": 132.4, "their_relaxing_in_the_gas_in_rev-vdW-DF2": -19.2, "the_D4_term_of_r²SCAN-D4": 54.4, "the_D4_term_of_PBE0-D4": 114.3}, "in_rev-vdW-DF2": {"mean_bonds_Å": {"measured": {"Ga–I": 2.533, "Ga–As": 2.459}, "relaxed_crystal": {"Ga–I": 2.568, "Ga–As": 2.49}, "gas": {"Ga–I": 2.545, "Ga–As": 2.503}}, "crystal": {"stability": "In its first symmetry it had an imaginary mode at Γ, so it was pushed along that and relaxed again. That lowered it by 1.3 kJ/mol, and every value is of this lower form, in the same space group.", "density_g_per_cm3": 3.223, "short_contacts_between_molecules_Å": {"I···H": 3.21, "I···C": 3.83, "I···I": 4.26}, "lowest_optical_modes_at_Γ_cm-1": "25 26 27 30 33 37 37 39 42 56 58 61", "space_group": "P2_1/m", "hall_symbol": "-P 2yb", "cell_Å_and_degrees": [7.157, 11.195, 8.048, 90.0, 114.249, 90.0], "fractional_sites": "I 0.2531 0.7500 0.3923; I 0.7006 0.5601 0.2644; As 0.9496 0.7500 0.7341; Ga 0.9036 0.7500 0.4102; C 0.2375 0.7500 0.9078; C 0.8208 0.6128 0.7947; H 0.3343 0.7500 0.8314; H 0.2672 0.6696 0.9929; H 0.8895 0.5304 0.7708; H 0.6561 0.6143 0.7058; H 0.8453 0.6203 0.9385"}, "gas": {"Ga(C3H9As)I3": {"search": "The learned potential OrbMol-v2 relaxed 16 shaken starts, with any groups turned, and no other isomer tried. DFT relaxed the shape that it has in the crystal's start, and the potential's lowest. They ended within 0.3 kJ/mol.", "ligand_atoms_at_bonding_distance": "Ga has 1 As and 3 I", "dipole_D": 7.33, "symmetry_within_0.3_Å": {"symmetry_number": 3}, "lowest_modes_cm-1": "24 31 31 53 53 66 110 110 122 131 143 143", "structure_Å": "I -1.422 -1.412 1.668; I -1.499 1.458 -1.558; I 1.654 -1.486 -1.362; As 1.247 1.417 1.231; Ga -0.138 -0.157 -0.137; C 0.208 2.644 2.347; C 2.408 2.591 0.181; C 2.463 0.539 2.487; H -0.409 2.049 3.032; H -0.441 3.240 1.693; H 0.887 3.297 2.912; H 1.778 3.187 -0.493; H 3.087 1.965 -0.411; H 2.978 3.247 0.852; H 1.866 -0.075 3.174; H 3.143 -0.105 1.916; H 3.031 1.296 3.045"}}}, "run_times": ["r²SCAN single point on a molecule, to choose its spin, in VASP (17 atoms): 46 s on 16 vCPUs (AMD EPYC).", "rev-vdW-DF2 relaxation of a crystal and its cell in VASP, 2 runs (34 atoms): 96 to 316 s each on 16 vCPUs (AMD EPYC).", "rev-vdW-DF2 force constants of a crystal by finite differences in VASP, 8 runs (204 atoms): 2,906 to 14,708 s each on 32 vCPUs (AMD EPYC, Intel Xeon).", "phonons and free energies from the force constants, in Phonopy, 2 runs (34 atoms): 3 s each on 4 vCPUs (AMD EPYC).", "single points on a crystal, up to r²SCAN+rVV10, in VASP (34 atoms): 113 s on 16 vCPUs (Intel Xeon).", "single points on a crystal, up to PBE0, in VASP (34 atoms): 234 s on 16 vCPUs (Intel Xeon).", "rev-vdW-DF2 single point on a molecule in its crystal's shape, in VASP (17 atoms): 91 s on 16 vCPUs (AMD EPYC).", "a search of a molecule's shapes, with the learned potential OrbMol-v2 (17 atoms): 20 s on 8 vCPUs (AMD EPYC).", "rev-vdW-DF2 relaxation of a molecule in VASP, 2 runs (17 atoms): 144 to 371 s each on 16 vCPUs (AMD EPYC).", "rev-vdW-DF2 force constants of a molecule by finite differences in VASP (17 atoms): 835 s on 16 vCPUs (AMD EPYC).", "single points on a molecule, up to r²SCAN+rVV10, in VASP (17 atoms): 235 s on 16 vCPUs (AMD EPYC).", "single points on a molecule, up to PBE0, in VASP (17 atoms): 94 s on 16 vCPUs (AMD EPYC)."]}